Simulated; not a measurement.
{"formula": "ZnNi2O4", "space_group": "P1", "property": "effective masses", "method": {"name": "r²SCAN+U without spin–orbit coupling or phonons, as the bare bands' conductivity masses, averaged over each edge's carriers at 300 K", "program": "The DFT code and BoltzTraP2 26.3.1"}, "notes": ["A carrier's mass is the harmonic mean over directions.", "The distance to the next band is the least at one k-point, among the states within 0.1 eV of the edge.", "A density-of-states mass is that of one band with both spins which would hold as many carriers.", "The moments are held in their order, which a real crystal may have lost at 300 K. Another order, even of nearly the same energy, can halve or double a heavy mass.", "These masses can depend strongly on the U, and with the same U two codes differed by a quarter in one of our tests. Real carriers in such a crystal may hop as small polarons, which are left out.", "Coordinates of k are in the reciprocal axes of the conventional cell.", "The remaining notes are on the crystal's structure and ground state.", "In our tests on oxides of divalent Mn or Ni, the gap in r²SCAN with a U was mostly too narrow, by up to 1.8 eV.", "r²SCAN+U can choose the wrong magnetic order, or give one to a crystal that really has none."], "caution": "Some of these results are doubtful; see the notes after them.", "structure": {"cell": {"a": 5.789, "b": 5.794, "c": 14.266, "alpha": 89.31, "beta": 89.94, "gamma": 59.99}, "sites": [["Zn", "1a", 0, 0, 0], ["Zn", "1a", -0.0086, 0.9941, 0.6167], ["Zn", "1a", 0.0009, 0.9852, 0.2354], ["Zn", "1a", 0.327, 0.3345, 0.3326], ["Zn", "1a", 0.6482, 0.6676, 0.6656], ["Zn", "1a", 0.646, 0.6518, 0.9021], ["Ni", "1a", -0.0024, 0.4931, 0.1179], ["Ni", "1a", 0.1485, 0.1601, 0.7858], ["Ni", "1a", 0.1481, 0.6595, 0.7848], ["Ni", "1a", 0.3232, 0.326, 0.9512], ["Ni", "1a", 0.3308, 0.8272, 0.4497], ["Ni", "1a", 0.3348, 0.3206, 0.5706], ["Ni", "1a", 0.4979, 0.4918, 0.1169], ["Ni", "1a", 0.4988, 0.9926, 0.1173], ["Ni", "1a", 0.6614, 0.6599, 0.2831], ["Ni", "1a", 0.6497, 0.1586, 0.7843], ["Ni", "1a", 0.8299, 0.8267, 0.449], ["Ni", "1a", 0.8305, 0.3277, 0.4493], ["O", "1a", -0.0028, 0.0053, 0.8635], ["O", "1a", 0.024, 0.9814, 0.3717], ["O", "1a", 0.0152, 0.4717, 0.8569], ["O", "1a", 0.1804, 0.1795, 0.0485], ["O", "1a", 0.1555, 0.6837, 0.5209], ["O", "1a", 0.1542, 0.1402, 0.5211], ["O", "1a", 0.1833, 0.629, 0.0448], ["O", "1a", 0.2863, 0.8461, 0.7156], ["O", "1a", 0.2972, 0.3114, 0.7054], ["O", "1a", 0.3461, 0.3386, 0.1956], ["O", "1a", 0.3646, 0.8032, 0.1875], ["O", "1a", 0.464, 0.0235, 0.8573], ["O", "1a", 0.4657, 0.4718, 0.8539], ["O", "1a", 0.5086, 0.5171, 0.3785], ["O", "1a", 0.5081, 0.9634, 0.3765], ["O", "1a", 0.6316, 0.1807, 0.0452], ["O", "1a", 0.6354, 0.6733, 0.5286], ["O", "1a", 0.6494, 0.6456, 0.0388], ["O", "1a", 0.6907, 0.1451, 0.5182], ["O", "1a", 0.8112, 0.3557, 0.1898], ["O", "1a", 0.8155, 0.8067, 0.1879], ["O", "1a", 0.8332, 0.2991, 0.7133], ["O", "1a", 0.8319, 0.8453, 0.7139], ["O", "1a", 0.9615, 0.5136, 0.3783]], "relaxed_in": "r²SCAN+U (U = 2.4 eV on Ni)", "starting_structure": "a calculated one from the Materials Project"}, "values": {"electron_mass_mₑ": 1.7, "electron_masses_by_direction_mₑ": {"at 27° from the normal to the ac plane": 1.2, "at 8° from [01−1]": 1.7, "at 8° from a": 2.8}, "electron_density_of_states_mass_mₑ": 1.4, "effective_density_of_conduction_states_at_300_K_per_cm3": 4.1e+19, "conduction_bottom_at": "zone-boundary point k = (0, 0.5, 0)", "distance_to_the_next_conduction_band_of_its_spin_eV": 0.06, "distance_to_the_conduction_bottom_of_the_other_spin_eV": 0.53, "hole_mass_mₑ": 3.5, "hole_masses_by_direction_mₑ": {"at 15° from a": 1.8, "at 15° from the normal to the ac plane": 3.7, "at 4° from c": 19}, "hole_density_of_states_mass_mₑ": 2.3, "effective_density_of_valence_states_at_300_K_per_cm3": 8.7e+19, "valence_top_at": "Γ", "distance_to_the_next_valence_band_of_its_spin_eV": 0.02, "distance_to_the_valence_top_of_the_other_spin_eV": 0.62}, "ground_state": {"method": "r²SCAN+U", "program": "dft", "energy_above_hull_meV_per_atom": 23, "magnetic_order": "ferrimagnetic"}, "notes_on_the_results": {"notes": ["The gap of these bands, 0.10 eV, is well under HSE06's, 1.21, but HSE06 can overstate the gaps of such compounds, so either may be the nearer.", "The real crystal may be a metal, without these band edges.", "The remaining notes are on the crystal's structure and ground state.", "The crystal lies 23 meV per atom above another structure of this formula, one from the Materials Project in space group I4_1/a."], "on_the_method": {"known_error": "We have no test on magnets or on bands as narrow as its holes', whose masses depend strongly on the functional and the U, and whose real carriers often hop as small polarons."}}, "run_times": {"this_property": ["r²SCAN+U single point with band energies, 9 runs (42 atoms, 112 k-points, spin-polarised): from 3.2 min (bands at 71 k-points) to 5.3 min (bands at 160 k-points) on 16 vCPUs (AMD EPYC), summing to 41 min.", "BoltzTraP2, band interpolation and Boltzmann transport (42 atoms, 14 bands, 599 irreducible k-points): 14 s on 4 vCPUs (AMD EPYC).", "Together these used 11 vCPU-hours."]}}